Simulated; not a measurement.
{"formula": "Ba2C", "space_group": "P4/mmm", "property": "orbital make-up of the electronic states", "method": {"name": "r²SCAN, with Löwdin's projections of the states", "program": "our DFT code", "known_error": "In our tests on 61 crystals, our DFT code and VASP agreed within 0.05 eV on a centre and 1 point on a share nine times in ten, but another choice of orbitals often changes a share by 10 to 60% of itself, and typically moves a centre by 0.1 eV, or by 0.3 for an early metal's d and 0.7 for a metal's p."}, "notes": ["Our DFT code projects the states on free atoms' orbitals, made orthogonal by Löwdin's method, and our own script averages over energy, so counts and shares are approximate.", "A shell's centre is the mean energy of the middle 80% of its filled states, over all its element's atoms, and its marks are the means around their 10% and 90% points. Its count includes its share of the bonds, so a formally empty shell has one too.", "Energies are from the Fermi level, and states are counted down to −17 eV. A shell may have gaps between its marks, so its centre is a mean and needn't be a level. Weight in a distant band can pull a mark far out, and the centre too.", "Densities of states are of both spins, and are converged to about 5%, except beside narrow peaks and in dips. Those at the Fermi level are averaged over about 0.1 eV, so beside a steep edge they take in its tail.", "The rest of the states lies in shells that aren't named, such as most elements' outer s, or in no orbital, as between the atoms. Most metals' empty p shells aren't projected on, so their neighbours' counts and shares take in part of that weight.", "The empty d shell of Ba is projected on for the shares, and not for the counts.", "The d shell of Ba is wide enough to take in part of the neighbours' states, so its weight at the Fermi level can be too high.", "These states are calculated without spin–orbit coupling, which would split Ba 5p."], "caution": "The crystal's structure or ground state is in some doubt; see the notes after the results.", "structure": {"cell": {"a": 4.315, "c": 14.132}, "sites": [["Ba", "1a", 0, 0, 0], ["Ba", "1b", 0, 0, 0.5], ["Ba", "2h", 0.5, 0.5, 0.2447], ["C", "2h", 0.5, 0.5, 0.045]], "relaxed_in": "r²SCAN", "starting_structure": "a calculated one from the Open Quantum Materials Database"}, "values": {"filled_shells": {"Ba 5p": {"electrons_per_atom": 6.0, "centre_eV": -14.58, "lower_mark_eV": -15.0, "upper_mark_eV": -14.1}, "C 2p": {"electrons_per_atom": 3.4, "centre_eV": -4.26, "lower_mark_eV": -10.2, "upper_mark_eV": -2.6}}, "states_at_the_fermi_level_per_eV_per_atom": 0.69, "mean_states_per_eV_per_atom_in_ranges_from_the_fermi_level": {"−1.5 to 0 eV": 0.59, "−0.3 to 0 eV": 0.55, "0 to 0.3 eV": 0.98, "0 to 1.5 eV": 1.25}, "shares_at_the_fermi_level_percent": {"Ba 5d": 74, "C 2p": 9, "the rest": 17}, "states_at_the_fermi_level_per_eV_per_atom_of_its_element": {"Ba 5d": 0.77, "C 2p": 0.19}}, "ground_state": {"method": "r²SCAN", "program": "our DFT code", "energy_above_hull_meV_per_atom": 39, "magnetic_order": "ferromagnetic", "kind_of_order_is_decided_in_this_method": false}, "notes_on_the_results": {"notes": ["Within 1.5 eV of the Fermi level the density of states, per eV and atom and averaged over about 0.1 eV, is highest (1.64) at +0.80 eV. Within 1.5 eV of the Fermi level it is lowest (0.22) at the lower end of that range.", "The remaining notes are on the crystal's structure and ground state.", "DFT often gives a metal weak moments that the real one lacks, so this one's may not be real."]}, "run_times": {"this_property": ["Our DFT code, r²SCAN single point with density of states, 4 runs (6 atoms, 192 k-points, 1,125-point k-mesh for the density of states, spin-polarised): 48 s to 2.1 min each on 16 vCPUs (AMD EPYC), summing to 5.1 min.", "Of these, the runs added for the analysis of the shells (methods run: r²SCAN) used 33 vCPU-minutes.", "Of these, the runs added for the analysis of the Fermi level (methods run: r²SCAN) used 48 vCPU-minutes.", "A calculation may also rest on runs that weren't added for it."]}}